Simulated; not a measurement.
{"series": "Au adatoms on metals' fcc (110) faces", "what_changes": "the substrate's metal", "about": "These values are gathered from the members' own records, and the series may have further members that aren't given here. A pair of members is compared in the methods that have both. The methods disagree on it if two put it in opposite orders, each by more than any stated margin, and it's otherwise too close to tell if one is within that margin. Signs are counted likewise. A percentage is null where the mean size is within the margin. Agreement between methods doesn't show that they're right.", "quantities": [{"quantity": "barrier for hopping, in the easiest direction, in eV", "methods_and_checks": ["Plane-wave PAW in the DFT code. Sites and paths were searched on a learned potential that was corrected to each member's first method, and were converged in every semilocal one, while any hybrid's values are single points. A barrier for hopping is the highest saddle on the lowest route that was found from the adatom's lowest site to a copy of it, less that site's energy. On flat faces, mostly of metals, r²SCAN+rVV10's barriers have a median error of 26% against 87 measurements, which misses our mark of 20%."], "members": [{"member": "Al(110)", "r²SCAN+rVV10": 0.687, "PBEsol": 0.623, "RPBE": 0.559}, {"member": "Cu(110)", "r²SCAN+rVV10": 0.41, "PBEsol": 0.417, "RPBE": 0.339}, {"member": "Rh(110)", "note": "Its own record lists a doubt.", "PBEsol": 0.615, "r²SCAN+rVV10": 0.55, "RPBE": 0.44}, {"member": "Ag(110)", "r²SCAN+rVV10": 0.377, "PBEsol": 0.411, "RPBE": 0.307}, {"member": "Ir(110)", "note": "Its own record lists a doubt.", "PBEsol": 0.599, "r²SCAN+rVV10": 0.509, "RPBE": 0.384}], "agreement": {"margin": 0.02, "all methods": {"on_each_member's_sign": {"agree": 5, "disagree": 0}, "on_each_pair's_order": {"agree": 7, "disagree": 0, "too_close_to_tell": 3}}, "PBEsol against r²SCAN+rVV10": {"on_each_member's_sign": {"agree": 5, "disagree": 0}, "on_each_pair's_order": {"agree": 7, "disagree": 0, "too_close_to_tell": 3}, "mean_difference": 0.0264, "mean_absolute_difference_as_percent_of_the_mean_size": 10.3, "mean_absolute_difference_in_changes_between_members_as_percent_of_their_mean_size": 48.2}, "RPBE against r²SCAN+rVV10": {"on_each_member's_sign": {"agree": 5, "disagree": 0}, "on_each_pair's_order": {"agree": 10, "disagree": 0}, "mean_difference": -0.101, "mean_absolute_difference_as_percent_of_the_mean_size": 19.9, "mean_absolute_difference_in_changes_between_members_as_percent_of_their_mean_size": 22.4}}}, {"quantity": "barrier for hopping, in any other direction, in eV", "methods_and_checks": ["Plane-wave PAW in the DFT code. Sites and paths were searched on a learned potential that was corrected to each member's first method, and were converged in every semilocal one, while any hybrid's values are single points. A barrier for hopping is the highest saddle on the lowest route that was found from the adatom's lowest site to a copy of it, less that site's energy. On flat faces, mostly of metals, r²SCAN+rVV10's barriers have a median error of 26% against 87 measurements, which misses our mark of 20%."], "members": [{"member": "Al(110)", "r²SCAN+rVV10": 1.041, "PBEsol": 1.168, "RPBE": 0.761}, {"member": "Cu(110)", "r²SCAN+rVV10": 1.158, "PBEsol": 1.185, "RPBE": 0.785}, {"member": "Rh(110)", "note": "Its own record lists a doubt.", "PBEsol": 1.164, "r²SCAN+rVV10": 1.095, "RPBE": 0.771}, {"member": "Ag(110)", "r²SCAN+rVV10": 1.132, "PBEsol": 1.139, "RPBE": 0.706}, {"member": "Ir(110)", "note": "Its own record lists a doubt.", "PBEsol": 1.034, "r²SCAN+rVV10": 0.972, "RPBE": 0.639}], "agreement": {"margin": 0.02, "all methods": {"on_each_member's_sign": {"agree": 5, "disagree": 0}, "on_each_pair's_order": {"agree": 5, "disagree": 2, "too_close_to_tell": 3}}, "PBEsol against r²SCAN+rVV10": {"on_each_member's_sign": {"agree": 5, "disagree": 0}, "on_each_pair's_order": {"agree": 6, "disagree": 2, "too_close_to_tell": 2}, "mean_difference": 0.0584, "mean_absolute_difference_as_percent_of_the_mean_size": 5.4, "mean_absolute_difference_in_changes_between_members_as_percent_of_their_mean_size": 60.9}, "RPBE against r²SCAN+rVV10": {"on_each_member's_sign": {"agree": 5, "disagree": 0}, "on_each_pair's_order": {"agree": 6, "disagree": 2, "too_close_to_tell": 2}, "mean_difference": -0.347, "mean_absolute_difference_as_percent_of_the_mean_size": 32.2, "mean_absolute_difference_in_changes_between_members_as_percent_of_their_mean_size": 73.7}}}, {"quantity": "barrier for exchange with a surface atom, in eV", "methods_and_checks": ["Plane-wave PAW in the DFT code. Sites and paths were searched on a learned potential that was corrected to each member's first method, and were converged in every semilocal one, while any hybrid's values are single points. In an exchange the adatom takes a surface atom's place, and that atom becomes the adatom. On flat faces, mostly of metals, r²SCAN+rVV10's barriers have a median error of 26% against 87 measurements, which misses our mark of 20%."], "members": [{"member": "Al(110)", "r²SCAN+rVV10": 0.466, "PBEsol": 0.46, "RPBE": 0.464}, {"member": "Cu(110)", "r²SCAN+rVV10": 0.359, "PBEsol": 0.373, "RPBE": 0.334}, {"member": "Rh(110)", "note": "Its own record lists a doubt.", "PBEsol": 1.076, "r²SCAN+rVV10": 0.908, "RPBE": 0.948}, {"member": "Ag(110)", "r²SCAN+rVV10": 0.276, "PBEsol": 0.322, "RPBE": 0.242}, {"member": "Ir(110)", "note": "Its own record lists a doubt.", "PBEsol": 1.384, "r²SCAN+rVV10": 1.273, "RPBE": 1.222}], "agreement": {"margin": 0.02, "all methods": {"on_each_member's_sign": {"agree": 5, "disagree": 0}, "on_each_pair's_order": {"agree": 10, "disagree": 0}}, "PBEsol against r²SCAN+rVV10": {"on_each_member's_sign": {"agree": 5, "disagree": 0}, "on_each_pair's_order": {"agree": 10, "disagree": 0}, "mean_difference": 0.0666, "mean_absolute_difference_as_percent_of_the_mean_size": 10.5, "mean_absolute_difference_in_changes_between_members_as_percent_of_their_mean_size": 17.5}, "RPBE against r²SCAN+rVV10": {"on_each_member's_sign": {"agree": 5, "disagree": 0}, "on_each_pair's_order": {"agree": 10, "disagree": 0}, "mean_difference": -0.0144, "mean_absolute_difference_as_percent_of_the_mean_size": 4.6, "mean_absolute_difference_in_changes_between_members_as_percent_of_their_mean_size": 8.4}}}, {"quantity": "adsorption energy, in eV", "methods_and_checks": ["Plane-wave PAW in the DFT code. Sites and paths were searched on a learned potential that was corrected to each member's first method, and were converged in every semilocal one, while any hybrid's values are single points. An adsorption energy is from the clean slab and the free atom, and is negative where the atom binds. Against 26 measured adsorption energies of metal atoms, nearly all on metals, r²SCAN+rVV10's median error is 26% (0.53 eV; always guessing the measured median gives 15%), and it binds too strongly in 21. That misses our mark of 10%."], "members": [{"member": "Al(110)", "r²SCAN+rVV10": -4.521, "PBEsol": -4.622, "RPBE": -3.493}, {"member": "Cu(110)", "r²SCAN+rVV10": -4.029, "PBEsol": -3.921, "RPBE": -2.838}, {"member": "Rh(110)", "note": "Its own record lists a doubt.", "PBEsol": -4.079, "r²SCAN+rVV10": -4.084, "RPBE": -2.926}, {"member": "Ag(110)", "r²SCAN+rVV10": -3.724, "PBEsol": -3.587, "RPBE": -2.517}, {"member": "Ir(110)", "note": "Its own record lists a doubt.", "PBEsol": -4.173, "r²SCAN+rVV10": -4.186, "RPBE": -2.963}], "agreement": {"margin": 0.02, "all methods": {"on_each_member's_sign": {"agree": 5, "disagree": 0}, "on_each_pair's_order": {"agree": 10, "disagree": 0}}, "PBEsol against r²SCAN+rVV10": {"on_each_member's_sign": {"agree": 5, "disagree": 0}, "on_each_pair's_order": {"agree": 10, "disagree": 0}, "mean_difference": 0.0324, "mean_absolute_difference_as_percent_of_the_mean_size": 1.8, "mean_absolute_difference_in_changes_between_members_as_percent_of_their_mean_size": 33.1}, "RPBE against r²SCAN+rVV10": {"on_each_member's_sign": {"agree": 5, "disagree": 0}, "on_each_pair's_order": {"agree": 10, "disagree": 0}, "mean_difference": 1.16, "mean_absolute_difference_as_percent_of_the_mean_size": 28.3, "mean_absolute_difference_in_changes_between_members_as_percent_of_their_mean_size": 25.1}}}]}